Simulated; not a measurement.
{"material": "amorphous SiO₂/largely crystalline HfO₂ with an oxide layer of 75% Ga and 25% Nd", "family": "dipole layers between amorphous silica and largely crystalline hafnia", "design": {"dopant": "Ga", "codopant": "Nd", "share": 25}, "added_cations_1e14_per_cm2": {"Ga": 5.44, "Nd": 1.81}, "method": "Learned potentials made this structure. NEP89 quenched the two films, and PET-MAD relaxed them, and then, with every mass set to 25 u, melted the middle of the stack at 5000 K, held it at 3200 K for 4.5 ps, cooled it to 1400 K in 9 ps and then to 100 K, and relaxed it. r²SCAN in our DFT code at 500 eV (PAW, Γ point, dipole correction) then relaxed it for up to 12 steps, towards 0.12 eV/Å. Atoms tagged 0 stayed where the potentials put them, and those tagged 2 moved as one body. The undoped stacks' and crystalline oxides' values were calculated beforehand in our DFT code, with the same PAW files. A threshold shift is the vacuum step of a blank, which is the same stack with a layer of HfO₂, less this stack's. The learned potential is poor for open 4f shells, so it melted La in place of Nd, and only the DFT relaxation tells the two apart. There Nd is trivalent, with its 4f electrons held in the core, so their levels are left out of the gap.", "check_against_measurements": "This method missed its check: for six elements, differences between mean shifts were 0.32 V off, where 0.25 was allowed and predicting no change gives 0.44. That supports a large change's direction, and not its size. The other quantities are unchecked. No measured shift was compared for Ga. No measured shift was compared for Nd.", "limits": "There is no silicon channel, gate metal or fixed charge, and the layer was put at the interface by hand. The potentials have no explicit long-range electrostatics. PET-MAD's energies favour large dipoles more than r²SCAN's do, so it probably exaggerates differences between layers. The slab's free faces can set its gap. The melt's height is fixed by an assumed volume for each oxide, which the added thickness mostly repeats.", "note": "This is one small glass. Its step scatters from glass to glass by 0.6 to 1.2 V, depending on the layer, so only the mean of many is a prediction. A state's shares are as our DFT code divides it among the atoms, and another division would give other shares.", "caution": "Some of these results are doubtful; see the notes after them.", "zero_of_the_shifts": "The blank only adds HfO₂ to HfO₂, which should shift nothing, yet its vacuum step lies 0.26 ± 0.05 V from that of the stack with no layer, for an unknown cause. So the zero of these shifts is unsure by about that much, and those from the blank were mostly more negative than the measured ones. This layer's mean shift is negative from the blank and positive from the stack with no layer, so the calculation doesn't show which way it moves a threshold.", "threshold_shift_of_all_cells_V": {"mean": -0.177, "standard_error": 0.075, "cells": 128, "mean_from_the_stack_with_no_layer": 0.088}, "r2SCAN": {"vacuum_step_hafnia_less_silica_eV": 0.363, "slab_gap_eV": 3.343, "highest_filled_state_shares": {"O": 0.95, "Si": 0.0, "Hf": 0.05, "Nd": 0.0, "Ga": 0.0}, "lowest_empty_state_shares": {"O": 0.61, "Si": 0.36, "Hf": 0.0, "Nd": 0.02, "Ga": 0.01}, "threshold_shift_V": -2.007, "largest_force_left_eV_per_angstrom": 0.096, "dopants": {"Ga": {"effective_coordination_number": 4.07, "oxygen_bond_angstrom": 1.873, "share_of_its_oxygens_on_Si": 0.32, "share_of_its_oxygens_on_Hf": 0.59}, "Nd": {"effective_coordination_number": 4.84, "oxygen_bond_angstrom": 2.37, "share_of_its_oxygens_on_Si": 0.45, "share_of_its_oxygens_on_Hf": 0.45}}, "Si_O_Si_bridges": 44, "oxygens_on_one_Si": 8, "O_O_bonds": 0}, "structure_from_the_learned_potentials": {"cell_angstrom": [10.5, 10.5, 29.0], "elements": "O Si Si O O Si Si O O Si O O Si O O O O O Si O O O O O O O O O Si O O Si O O O Si Si O O O Si O O O Si O O Si O O Si Si Si O Si O O O O Si O O Si Si Si O Si Si O O O O O O Hf O Hf Hf O O O O Hf Hf O Hf O O O O O O Hf Hf O O Hf Hf O O Hf O O Hf Hf O O O O Hf Hf O O Hf O O Hf O O O O O Hf O O Hf O Hf O Hf O O O O Hf O O O Hf O O O O Hf O O Nd O O O Ga O O Ga O O Ga Ga O Ga Nd Ga O O", "tags": "01110100000101101000111101010101000000001111011110100011100101011101100111221122212122111222121122112212222111121121112212121211122222121122112111111111111111111111", "positions_angstrom": [[0.079, 10.281, 7.747], [7.734, 0.52, 14.067], [6.825, 6.364, 10.107], [1.036, 3.557, 9.891], [1.404, 2.57, 7.543], [6.23, 3.572, 8.953], [5.028, 10.358, 7.112], [2.867, 2.865, 5.433], [10.083, 4.404, 7.767], [9.795, 4.608, 6.156], [2.537, 8.238, 8.516], [5.432, 2.628, 9.848], [1.362, 2.436, 5.922], [9.242, 8.934, 11.973], [3.97, 0.293, 16.118], [9.0, 10.304, 5.588], [8.203, 6.96, 10.658], [5.268, 10.115, 8.691], [1.043, 3.939, 8.343], [8.203, 4.44, 5.804], [8.815, 9.118, 9.303], [6.302, 7.497, 9.02], [9.97, 2.767, 11.918], [0.847, 8.946, 10.377], [4.459, 1.349, 6.808], [0.249, 0.316, 12.04], [0.972, 0.906, 5.532], [4.333, 8.25, 10.472], [0.024, 10.211, 6.11], [1.112, 4.782, 12.185], [4.045, 9.175, 6.578], [4.667, 1.074, 14.928], [6.815, 3.069, 7.587], [0.403, 8.743, 5.588], [2.076, 5.134, 7.948], [9.358, 0.05, 8.8], [3.682, 5.298, 8.17], [0.218, 3.483, 5.395], [10.279, 6.094, 5.706], [7.656, 1.917, 5.469], [4.246, 6.654, 10.919], [0.606, 7.382, 12.47], [8.215, 1.892, 14.803], [2.1, 2.277, 11.991], [0.621, 7.326, 6.329], [4.03, 5.522, 9.721], [5.773, 6.28, 11.344], [5.635, 8.839, 9.684], [6.753, 9.306, 10.814], [2.228, 7.192, 6.118], [0.457, 9.034, 12.05], [4.264, 2.882, 6.279], [7.805, 0.562, 6.333], [8.265, 0.832, 7.878], [9.502, 1.243, 11.652], [6.089, 0.391, 14.164], [6.933, 4.934, 9.352], [6.435, 10.212, 6.329], [4.238, 3.925, 7.537], [1.478, 6.275, 11.739], [4.31, 6.599, 7.417], [1.274, 6.445, 10.117], [3.308, 7.849, 7.127], [0.977, 3.318, 11.511], [1.133, 7.807, 9.236], [9.353, 1.064, 10.049], [7.058, 3.302, 6.016], [8.297, 8.596, 10.75], [3.098, 6.48, 12.002], [5.545, 3.432, 5.4], [0.199, 7.421, 7.913], [8.12, 0.823, 12.465], [9.848, 7.194, 19.994], [10.112, 5.784, 17.871], [4.254, 3.782, 22.079], [0.372, 3.785, 23.554], [5.798, 8.947, 19.44], [3.161, 7.246, 17.858], [5.669, 5.537, 21.596], [3.14, 5.532, 21.791], [2.814, 0.281, 23.602], [4.531, 5.534, 17.933], [6.917, 2.031, 23.18], [0.736, 5.488, 19.53], [8.391, 5.532, 21.792], [6.918, 9.03, 23.18], [5.195, 2.554, 15.3], [1.825, 0.35, 19.664], [8.305, 9.653, 14.69], [8.063, 7.28, 23.603], [5.623, 3.785, 23.552], [5.667, 2.035, 21.594], [3.369, 3.704, 18.375], [1.669, 9.03, 23.181], [7.013, 0.129, 19.68], [4.675, 2.095, 18.091], [1.668, 5.531, 23.182], [4.255, 7.282, 22.081], [7.302, 9.121, 17.61], [7.07, 7.293, 19.523], [1.668, 2.031, 23.18], [0.372, 0.285, 23.553], [2.07, 5.205, 17.83], [9.506, 3.782, 22.08], [9.504, 7.284, 22.08], [0.372, 7.286, 23.556], [0.418, 2.036, 21.596], [2.15, 2.077, 17.86], [9.795, 0.41, 19.815], [8.695, 7.23, 18.282], [5.89, 5.552, 19.465], [3.141, 9.031, 21.792], [9.778, 3.892, 19.958], [10.083, 2.379, 15.746], [8.064, 0.281, 23.602], [4.532, 3.855, 19.989], [8.532, 0.2, 18.228], [7.004, 3.804, 19.773], [2.813, 7.279, 23.604], [3.14, 2.034, 21.79], [4.444, 8.861, 17.957], [8.39, 9.032, 21.792], [3.374, 0.341, 18.105], [2.814, 3.781, 23.605], [6.113, 7.216, 15.607], [9.504, 0.283, 22.078], [4.511, 0.21, 19.872], [6.055, 1.97, 19.514], [7.609, 2.022, 18.084], [4.253, 0.283, 22.079], [5.622, 0.286, 23.552], [0.419, 5.536, 21.597], [8.39, 2.033, 21.79], [5.622, 7.285, 23.555], [0.804, 9.112, 19.468], [0.419, 9.035, 21.596], [8.72, 7.247, 16.17], [1.968, 9.311, 17.682], [6.919, 5.531, 23.181], [5.669, 9.035, 21.597], [4.552, 7.234, 19.96], [0.883, 1.232, 14.778], [8.064, 3.781, 23.604], [0.713, 2.114, 19.389], [9.767, 0.534, 16.676], [10.049, 2.854, 17.767], [5.327, 1.37, 11.814], [7.746, 4.446, 15.117], [6.256, 2.976, 12.703], [7.509, 5.354, 17.866], [7.346, 8.524, 15.803], [1.798, 7.148, 16.23], [1.862, 7.302, 19.399], [1.84, 0.871, 13.239], [9.867, 8.908, 18.076], [1.879, 3.737, 19.833], [7.301, 5.887, 16.005], [0.838, 5.572, 16.409], [0.396, 4.163, 15.431], [8.463, 3.709, 18.546], [0.589, 9.297, 15.722], [6.68, 3.212, 14.443], [1.539, 9.446, 13.306], [3.728, 0.971, 13.579]]}, "structure_after_r2SCAN": {"cell_angstrom": [10.5, 10.5, 29.0], "elements": "O Si Si O O Si Si O O Si O O Si O O O O O Si O O O O O O O O O Si O O Si O O O Si Si O O O Si O O O Si O O Si O O Si Si Si O Si O O O O Si O O Si Si Si O Si Si O O O O O O Hf O Hf Hf O O O O Hf Hf O Hf O O O O O O Hf Hf O O Hf Hf O O Hf O O Hf Hf O O O O Hf Hf O O Hf O O Hf O O O O O Hf O O Hf O Hf O Hf O O O O Hf O O O Hf O O O O Hf O O Nd O O O Ga O O Ga O O Ga Ga O Ga Nd Ga O O", "tags": "01110100000101101000111101010101000000001111011110100011100101011101100111221122212122111222121122112212222111121121112212121211122222121122112111111111111111111111", "positions_angstrom": [[0.079, 10.281, 7.747], [7.978, 0.614, 14.002], [6.869, 6.388, 10.109], [1.044, 3.61, 9.888], [1.404, 2.57, 7.543], [6.292, 3.59, 8.971], [5.028, 10.358, 7.112], [2.867, 2.865, 5.433], [10.083, 4.404, 7.767], [9.795, 4.608, 6.156], [2.537, 8.238, 8.516], [5.516, 2.624, 9.86], [1.362, 2.436, 5.922], [9.332, 8.983, 11.945], [4.205, 0.482, 15.959], [9.0, 10.304, 5.588], [8.233, 6.992, 10.683], [5.268, 10.115, 8.691], [1.043, 3.939, 8.343], [8.203, 4.44, 5.804], [8.816, 9.131, 9.311], [6.347, 7.524, 9.021], [10.012, 2.831, 11.888], [0.884, 9.02, 10.335], [4.459, 1.349, 6.808], [0.308, 0.383, 12.034], [0.972, 0.906, 5.532], [4.36, 8.234, 10.452], [0.024, 10.211, 6.11], [1.086, 4.868, 12.186], [4.045, 9.175, 6.578], [4.941, 1.264, 14.806], [6.815, 3.069, 7.587], [0.403, 8.743, 5.588], [2.076, 5.134, 7.948], [9.358, 0.05, 8.8], [3.682, 5.298, 8.17], [0.218, 3.483, 5.395], [10.279, 6.094, 5.706], [7.656, 1.917, 5.469], [4.277, 6.644, 10.915], [0.715, 7.511, 12.499], [8.531, 1.986, 14.648], [2.163, 2.392, 11.934], [0.621, 7.326, 6.329], [4.047, 5.513, 9.716], [5.805, 6.276, 11.328], [5.66, 8.852, 9.692], [6.777, 9.333, 10.825], [2.228, 7.192, 6.118], [0.567, 9.145, 12.022], [4.264, 2.882, 6.279], [7.805, 0.562, 6.333], [8.265, 0.832, 7.878], [9.594, 1.306, 11.592], [6.34, 0.507, 14.11], [6.981, 4.968, 9.325], [6.435, 10.212, 6.329], [4.238, 3.925, 7.537], [1.506, 6.35, 11.76], [4.31, 6.599, 7.417], [1.272, 6.501, 10.14], [3.308, 7.849, 7.127], [1.01, 3.406, 11.509], [1.133, 7.839, 9.236], [9.441, 1.119, 9.992], [7.058, 3.302, 6.016], [8.335, 8.626, 10.782], [3.133, 6.479, 11.997], [5.545, 3.432, 5.4], [0.199, 7.421, 7.913], [8.196, 0.867, 12.351], [10.358, 7.384, 19.848], [10.593, 5.942, 17.748], [4.778, 3.961, 21.941], [0.896, 3.964, 23.416], [6.264, 9.118, 19.298], [3.633, 7.41, 17.683], [6.193, 5.716, 21.458], [3.663, 5.71, 21.653], [3.338, 0.459, 23.464], [5.006, 5.719, 17.8], [7.441, 2.21, 23.042], [1.244, 5.668, 19.392], [8.915, 5.711, 21.653], [7.442, 9.209, 23.042], [5.52, 2.728, 15.152], [2.316, 0.52, 19.548], [8.606, 9.77, 14.576], [8.587, 7.459, 23.465], [6.146, 3.964, 23.413], [6.19, 2.214, 21.456], [3.854, 3.876, 18.231], [2.192, 9.208, 23.043], [7.492, 0.302, 19.569], [5.144, 2.249, 17.942], [2.192, 5.71, 23.044], [4.779, 7.461, 21.942], [7.718, 9.292, 17.488], [7.561, 7.462, 19.384], [2.192, 2.21, 23.041], [0.896, 0.463, 23.415], [2.548, 5.37, 17.654], [10.029, 3.961, 21.941], [10.028, 7.462, 21.942], [0.896, 7.465, 23.418], [0.941, 2.214, 21.458], [2.612, 2.258, 17.741], [10.293, 0.574, 19.666], [9.183, 7.382, 18.165], [6.383, 5.72, 19.332], [3.664, 9.21, 21.653], [10.284, 4.063, 19.814], [10.412, 2.552, 15.617], [8.588, 0.459, 23.464], [5.034, 4.017, 19.833], [8.974, 0.355, 18.12], [7.503, 3.971, 19.655], [3.337, 7.457, 23.466], [3.664, 2.212, 21.652], [4.883, 9.048, 17.813], [8.914, 9.211, 21.653], [3.814, 0.522, 18.007], [3.338, 3.96, 23.467], [6.569, 7.276, 15.472], [10.028, 0.461, 21.94], [5.004, 0.386, 19.735], [6.525, 2.145, 19.378], [8.066, 2.186, 17.948], [4.777, 0.461, 21.94], [6.146, 0.465, 23.414], [0.943, 5.715, 21.459], [8.914, 2.212, 21.652], [6.145, 7.464, 23.417], [1.267, 9.287, 19.328], [0.942, 9.214, 21.457], [9.177, 7.401, 16.044], [2.386, 9.516, 17.541], [7.443, 5.71, 23.043], [6.193, 9.214, 21.458], [5.057, 7.414, 19.817], [1.232, 1.376, 14.698], [8.588, 3.96, 23.466], [1.199, 2.295, 19.263], [10.113, 0.698, 16.512], [10.504, 2.993, 17.63], [5.725, 1.45, 11.813], [8.203, 4.489, 15.062], [6.609, 3.176, 12.585], [7.998, 5.508, 17.745], [7.739, 8.624, 15.724], [2.212, 7.34, 16.09], [2.358, 7.481, 19.233], [2.119, 0.987, 13.149], [10.316, 9.08, 17.924], [2.377, 3.928, 19.686], [7.808, 5.995, 15.884], [1.287, 5.738, 16.265], [0.784, 4.315, 15.323], [8.945, 3.864, 18.43], [1.003, 9.5, 15.684], [7.045, 3.363, 14.324], [1.781, 9.583, 13.165], [4.031, 1.171, 13.416]]}, "notes_on_the_results": {"known_limit": "Where our DFT code holds a lanthanide's 4f shell in the core, it uses pslibrary's PAW files with an added f projector. That projector was set by agreement with VASP, so a repeat in VASP isn't wholly independent. "}, "run_times": ["melt and quench of 2 cells with the learned potential PET-MAD, 64 runs (164 atoms): 2,640 to 5,559 s each on 4 vCPUs (AMD EPYC, Intel Xeon).", "r²SCAN relaxation in our DFT code, 128 runs (164 atoms): 117 to 1,167 s each on 16 vCPUs (AMD EPYC, Intel Xeon).", "HSE06 single point in our DFT code, 4 runs (164 atoms): 481 to 775 s each on 16 vCPUs (AMD EPYC, Intel Xeon)."]}